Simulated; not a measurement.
{"material": "amorphous Ge₄₂As₇Te₂₉Se₂₂", "family": "selector and phase-change alloys", "design": {"base": "Ge", "second": "Se", "second_percent": 22, "third": "As", "third_percent": 7, "fourth": "Te", "fourth_percent": 29}, "nominal_atomic_percent": {"As": 7.0, "Ge": 42.0, "Se": 22.0, "Te": 29.0}, "method": "A learned potential (a NEP) cooled 6 melts of about 100 atoms (starting temperature 1200 K) at 0.7 K/ps, under 0.3 GPa, and another, PET-MAD, annealed them. r²SCAN+rVV10 then relaxed each glass's atoms and volume at 0 K. The melts were cooled under a load, which was chosen to bring six trial glasses near their measured densities. So fast a quench leaves more disorder than a real glass has, and the composition may really crystallise or unmix. The cells were relaxed in r²SCAN+rVV10 at one k-point, without spin, first by VASP and then more tightly by our DFT code, which moved a cell's atoms by up to 0.51 Å. The density, the neighbours, the spectrum and HSE06's levels are our DFT code's, of the cells as it left them. The moduli, the formation energy and any dielectric constant are VASP's, of the cells as VASP had left them. A cell counts as relaxed if no force is over 0.15 eV/Å. A learned potential proposes how the ions follow a strain or a field, and directions in which it slides are pinned. That can leave one cell's modulus a fifth too high. The moduli are Voigt's averages, an upper bound. Neighbours are counted within 0.4 Å of the sum of their covalent radii but not across four-membered rings, and their means are over the atoms. The mean bond length averages each kind of bond's median. The formation energy is from the elements' crystals and molecules, whose runs had their own cutoff and k-meshes, with no correction. The electrons' responses are plain r²SCAN's. The spectrum is our DFT code's, of independent electrons on a 2×2×2 mesh, with the empty bands raised by HSE06's shift. Tauc's line is fitted where α is 100,000 to 400,000 per cm. The index is at 1550 nm, from that spectrum alone. The index leaves out the defects' absorption, below the Tauc gap or under 0.25 eV in r²SCAN. A nearly gapless cell's index can be a fifth from the others'. In plain r²SCAN the mean gap of the cells is 0.48 eV at Γ, but 0.31 eV on the spectrum's mesh, so a gap at Γ can overstate a cell's band gap.", "check_against_measurements": {"summary": "Against measurements on chalcogenide films and glasses, this method's mean error, and its root-mean-square error in a change, were: density 3% low and 4% (32 cases, and 1 with no value); Young's modulus 14% low and 20% (32 cases); index 7% high and 11% (18 cases); dielectric constant κ 4% high and 24% (8 cases, and 2 with no value); Tauc gap 22% low and 29% (27 cases). Over amorphous materials of all sorts, they were 1% high and 2% for 50 bond lengths, and 1% high and 13% for 53 coordination numbers. Between like materials the Tauc gap did no better than predicting no change. There were too few cases to judge dielectric constant κ. No formation energy or thermal conductivity was compared. The check didn't have our DFT code's relaxation, spectra and levels, so the errors with those are untested.", "properties": {"density": {"bar": "met", "least_change_taken_as_resolved": "10%"}, "Young's modulus": {"bar": "missed, with an error in a change of 20%, against a bar of 13% and 44% for predicting no change", "least_change_taken_as_resolved": "22%"}, "refractive index": {"bar": "missed, with an error in a change of 11%, against a bar of 3.5% and 22% for predicting no change", "least_change_taken_as_resolved": "13%"}, "mean bond length": {"bar": "missed, with an error in a change of 2.7% among films, against a bar of 2% and 22% for predicting no change", "least_change_taken_as_resolved": "4%"}, "mean coordination number": {"bar": "missed, with an error in a change of 13% (15% among films), against a bar of 10% and 69% for predicting no change", "least_change_taken_as_resolved": "17%"}}, "failed": {"Tauc gap, between like materials": "an error in a change of 29%, against a bar of 9% and 24% for predicting no change"}}, "density_g_per_cm3": {"mean": 5.106, "standard_error": 0.03, "cells": 6}, "youngs_modulus_gpa": null, "refractive_index": null, "static_dielectric_constant": {"mean": 19.596, "standard_error": 1.409, "cells": 2}, "tauc_gap_ev": {"mean": 0.602, "standard_error": 0.064, "cells": 6}, "mean_coordination": {"mean": 2.94, "standard_error": 0.02, "cells": 6}, "mean_bond_length_angstrom": {"mean": 2.573, "standard_error": 0.007, "cells": 6}, "formation_energy_ev_per_atom": {"mean": -0.01, "standard_error": 0.004, "cells": 6}, "reuss_lower_bound_on_youngs_modulus_gpa": null, "neighbours": {"As": {"As": {"number": 0.381, "median_distance_angstrom": 2.486}, "Ge": {"number": 1.643, "median_distance_angstrom": 2.489}, "Se": {"number": 0.19, "median_distance_angstrom": 2.415}, "Te": {"number": 0.857, "median_distance_angstrom": 2.634}}, "Ge": {"As": {"number": 0.274, "median_distance_angstrom": 2.489}, "Ge": {"number": 0.714, "median_distance_angstrom": 2.55}, "Se": {"number": 1.175, "median_distance_angstrom": 2.454}, "Te": {"number": 1.472, "median_distance_angstrom": 2.684}}, "Se": {"As": {"number": 0.061, "median_distance_angstrom": 2.415}, "Ge": {"number": 2.242, "median_distance_angstrom": 2.454}}, "Te": {"As": {"number": 0.207, "median_distance_angstrom": 2.634}, "Ge": {"number": 2.132, "median_distance_angstrom": 2.684}, "Te": {"number": 0.034, "median_distance_angstrom": 2.91}}}, "spectrum": {"note": "Near and below the gap it includes the defect states that so fast a quench leaves. There one cell's transition can dominate, and so coarse a mesh can exaggerate it. Points that those lowest transitions dominate are left out.", "photon_energy_ev": [0.1, 1.1, 1.6, 2.1, 2.6, 3.1, 3.6], "epsilon_2": [0.0, 5.265, 7.645, 10.162, 11.474, 12.63, 13.151]}, "each_cells_hse06_gap_between_levels_at_gamma_ev": [0.783, 0.551, 0.684, 0.776, 0.668, 0.842], "hse06_shift_of_the_spectrum_ev": 0.308, "each_cells_refractive_index": [3.856, 4.461, null, 3.753, 4.114, 4.017], "notes_on_the_results": {"why_null": "Values of refractive_index and each_cells_refractive_index that aren't known to be sound are left out. Values of youngs_modulus_gpa and reuss_lower_bound_on_youngs_modulus_gpa that aren't known to be sound are left out.", "remarks": ["Cell 2 gave no response to a field. As VASP had left it, its gap in r²SCAN is under 0.25 eV, which is too narrow for a finite field.", "Cell 3 gave no response to a field. As VASP had left it, its gap in r²SCAN is under 0.25 eV on the spectrum's finer mesh, which is too narrow for a finite field, and its response is left out.", "HSE06's highest filled and lowest empty levels at Γ may be a defect's.", "HSE06's shift is how much further apart it puts the six levels on each side of the gap, on average, than r²SCAN does.", "Tauc's line is fitted to the cells' mean r²SCAN spectrum of independent electrons, raised by HSE06's shift, where α is 100,000 to 400,000 cm⁻¹.", "The cells that have a spectrum have a mean density of 5.106 g/cm³."]}, "run_times": ["melt and quench on a learned NEP in LAMMPS, and an anneal on PET-MAD-S 1.6, 6 runs (99 to 101 atoms): 989 to 1,015 s each on 4 vCPUs (AMD EPYC).", "r²SCAN+rVV10 relaxation in our DFT code, 6 runs (99 to 101 atoms): 74 to 824 s each on 8 vCPUs (AMD EPYC, Intel Xeon).", "r²SCAN optical spectrum and HSE06 levels in our DFT code, 6 runs (99 to 101 atoms): 120 to 308 s each on 16 vCPUs (AMD EPYC)."]}